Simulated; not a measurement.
{"formula": "Sc2VFe5B2", "space_group": "P4/mbm", "property": "magnetic ground state among collinear orders", "method": {"name": "r²SCAN", "program": "dft", "known_error": "On metals of V to Ni other than oxides and halides in our tests, it told rightly whether a magnet has a net moment or is an antiferromagnet in 82 of 96, made strong magnets' net moments 14% too large on average, and gave moments to 13 of 22 that have no magnetic order. Its competing phases and elements may have used any of our builds. Put on one zero, their energies agreed within 0.13 meV per atom in nine of ten, but about one magnetic run in fifty ended in another state."}, "notes": ["The moments are spins alone, and a site's is that within a sphere whose radius is about 0.4 of its atom's shortest bond.", "A label such as Fe1 counts that element's sites, in the structure's order.", "r²SCAN puts the magnetic metals Cr, Fe and Co too low in energy beside many of their compounds, so one that has been made can seem unstable, most of all where that element is among its competing phases.", "Plain r²SCAN's moments in the antiferromagnetic metals that we tested were about right where the measured ones are large, but 1 to 2 μB too high where those are about 2 μB or less. Plain r²SCAN also gives moments, small or large, to many metals that have no magnetic order."], "caution": "Some of these results are doubtful; see the notes after them.", "structure": {"cell": {"a": 8.876, "c": 3.018}, "sites": [["Sc", "4g", 0.1697, 0.6697, 0], ["V", "2a", 0, 0, 0], ["Fe", "2c", 0, 0.5, 0.5], ["Fe", "8j", 0.0674, 0.2156, 0.5], ["B", "4g", 0.3802, 0.8802, 0]], "relaxed_in": "r²SCAN", "starting_structure": "a calculated one from the Alexandria database"}, "values": {"magnetic_order": "antiferromagnetic", "kind_of_order_is_decided_in_this_method": false, "net_moment_μB_per_formula_unit": 0.0, "site_moments_μB": {"Sc": [0.05, -0.05], "V": [1.23, -1.23], "Fe1": [0.88, -0.88], "Fe2": [2.22, -2.22]}, "list_of_orders": [{"order": "the ground state's order (spins opposed in all of the Fe2–V pairs at 2.51 Å, half of the Fe1–Fe2 pairs at 2.58 Å, all of the Fe2–Fe2 pairs at 2.67 Å and all of the Fe1–Fe1 pairs at 6.22 Å)", "energy_meV_per_magnetic_atom": -6.3}, {"order": "spins opposed in all of the Fe2–V pairs at 2.51 Å, half of the Fe1–Fe2 pairs at 2.58 Å, all of the Fe2–Fe2 pairs at 2.67 Å and none of the Fe1–Fe1 pairs at 6.22 Å", "energy_meV_per_magnetic_atom": -6.0}, {"order": "spins opposed in all of the Fe2–V pairs at 2.51 Å, all of the Fe1–Fe2 pairs at 2.58 Å, none of the Fe2–Fe2 pairs at 2.67 Å and none of the Fe1–Fe1 pairs at 6.22 Å", "energy_meV_per_magnetic_atom": 0}, {"order": "Fe opposed to V (spins opposed in all of the Fe2–V pairs at 2.51 Å, none of the Fe1–Fe2 pairs at 2.58 Å, none of the Fe2–Fe2 pairs at 2.67 Å and none of the Fe1–Fe1 pairs at 6.22 Å)", "energy_meV_per_magnetic_atom": 6.6}]}, "ground_state": {"method": "r²SCAN", "program": "dft", "energy_above_hull_meV_per_atom": 208}, "notes_on_the_results": {"notes": ["By their coarse meshes of k-points, the list's energies can be several meV off.", "The magnetic order is undecided, since the lowest states are too close to rank with confidence. One of them has a net moment of 0.6 μB per formula unit, and the values are for another. Spins are opposed in all of the Fe2–V pairs at 2.51 Å and in half of the Fe1–Fe2 pairs at 2.59 Å.", "This is the lowest state found from 59 collinear starts. The list's distances and energies, per V or Fe atom, are from rougher runs with fewer k-points, on the structure relaxed from parallel spins. With the two compared states relaxed and with the full k-points, this state lies 12.6 meV per V or Fe atom below the state that parallel spins led to. Some spins of a parallel start turned over by themselves, so there is no relaxed parallel state to compare with. The list leaves out further states, from +3.6 up.", "In its magnetic order, a distortion strains the crystal by up to 0.4% and shifts atoms by up to 0.02 Å, which is averaged out in the structure that is given."]}}